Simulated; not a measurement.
{"material": "amorphous B₀.₅Ga₀.₅O₁.₂₉N₀.₁₄ on InGaP₂", "family": "amorphous insulators on silicon, germanium and other cubic channels", "design": {"channel": "InGaP2", "host": "Ga", "guest": "B", "share": 0.5, "nitrogen": 0.1}, "what": "one periodic stack of amorphous B₀.₅Ga₀.₅O₁.₂₉N₀.₁₄ and InGaP₂(001), with two interfaces", "formula": "Ga58In24B34N10O99P40", "method": "A stack is periodic, with two abrupt interfaces on InGaP₂(001), and has no native oxide, interlayer, hydrogen or fixed charge. Both of the channel's faces end in Ga and In. The insulator has just enough extra anions to take the electrons of the faces' cut bonds. The channel is an unstrained, ordered cell of eight atoms, and not a random alloy. The insulator was melted and quenched between the faces by the learned potential PET-MAD, with every mass set to 25 u, under restraints that keep the channel whole, its back bonds free of anions, the anions apart and the film unpolarised. Then r²SCAN relaxed it for up to about eight steps at one k-point, with the channel's inner planes held, and lined up the two sides by the potentials at their atoms. The insulator's edges are medians over 6 cells of the glass alone, which PET-MAD quenched and r²SCAN relaxed. They are from PBE0 with 1/ε∞ of exact exchange, in one snapshot of PET-MAD's zero-point and 300 K vibrations. The channel's edges are HSE06's at r²SCAN's lattice, with the valence edge raised as spin–orbit coupling raises r²SCAN's. The code is our DFT code, but for the channel's lattice and spin–orbit shift and the glass's ε∞, which are VASP's.", "check_against_measurements": {"summary": "This method failed its check, against internal photoemission from one group on 12 channels and photoemission from seven groups on silicon. Between channels, a change in the insulator's conduction edge over the channel's valence edge was 0.68 eV off (root mean square), where 0.5 was allowed and predicting no change gives 0.70. A change of insulator was 0.69 eV off for electrons, against 0.64, and 0.87 for holes, against 0.92. Without silica, both were about twice as far off as predicting no change. Against internal photoemission, the conduction edges of insulators other than silica lay 0.5 eV too low on silicon, on average, and 0.5 eV too high on germanium. Barriers for holes were 0.7 eV too high on average, and Al₂O₃'s and HfO₂'s on silicon 0.9 to 2.3 eV too high. Nine of the alloy channels weren't compared, SiGe among them. The channel's gap, which the barrier for electrons subtracts, is unchecked, as are the density, the permittivity and the bonds.", "properties": {}}, "caveats": ["The potential feels no long-range field, and it sets where the ions near the interface end up, and so the interface's dipole. Melting eight pairs again in r²SCAN moved their mean barriers by up to 0.7 eV, and the standard errors leave that out.", "A stack has a gap if r²SCAN gives it over 0.3 eV at its one k-point. The others are averaged in, and the mean is unsound if they are the majority.", "By our own rule, a cell is partly crystallised if its cations' strongest Bragg peak is over half a perfect crystal's. Glassy ones have 0.15 to 0.4 of it, and some lie between.", "The hybrid's gaps of these glasses can miss those of real films by about 2 eV either way. Silica's is 9.9 eV against a measured 8.9 (Afanas'ev and Stesmans, 2000)."], "this_stack": {"electron_barrier_ev": 2.262, "hole_barrier_ev": 2.316, "r2scan_gap_at_one_k_point_ev": 0.039}, "mean_of_all_stacks": {"electron_barrier_ev": 1.923, "hole_barrier_ev": 2.654, "percent_with_a_gap": 90.0}, "partly_crystallised": false, "strongest_bragg_peak_of_the_cations": 0.145, "mean_atom_of_the_channel_faces": {"bonds_to_insulator_anions": 1.812, "bonds_to_insulator_cations": 0.125, "bonds_along_the_face": 0.125, "share_with_under_four_bonds": 0.062}, "largest_force_left_ev_angstrom": 0.082, "quench_ps": 13.8, "structure_from_learned_potential": {"lattice_angstrom": [[11.355, 0.0, 0.0], [0.0, 11.355, 0.0], [0.0, 0.0, 34.161]], "sites_fractional": [["Ga", 0.0325, 0.0163, 0.4125], ["In", 0.2418, 0.2607, 0.4032], ["Ga", 0.0431, 0.553, 0.4237], ["In", 0.2712, 0.743, 0.4133], ["Ga", 0.4884, 0.9692, 0.4113], ["In", 0.7612, 0.2434, 0.4183], ["Ga", 0.5417, 0.499, 0.419], ["In", 0.7378, 0.739, 0.4217], ["P", 0.1058, 0.3976, 0.3719], ["P", 0.3957, 0.1275, 0.3751], ["P", 0.1313, 0.8759, 0.3733], ["P", 0.4034, 0.6117, 0.3757], ["P", 0.6318, 0.3698, 0.3739], ["P", 0.8965, 0.1286, 0.3748], ["P", 0.6191, 0.8633, 0.3724], ["P", 0.8945, 0.6377, 0.3793], ["Ga", 0.0022, 0.2596, 0.3321], ["In", 0.2571, 0.0057, 0.3316], ["Ga", 0.0033, 0.7569, 0.3337], ["In", 0.2555, 0.5044, 0.3321], ["Ga", 0.5061, 0.2532, 0.3322], ["In", 0.7531, 0.0015, 0.3335], ["Ga", 0.5011, 0.7441, 0.3318], ["In", 0.7623, 0.5087, 0.3341], ["P", 0.1144, 0.125, 0.2908], ["P", 0.3856, 0.375, 0.2908], ["P", 0.1144, 0.625, 0.2908], ["P", 0.3856, 0.875, 0.2908], ["P", 0.6144, 0.125, 0.2908], ["P", 0.8856, 0.375, 0.2908], ["P", 0.6144, 0.625, 0.2908], ["P", 0.8856, 0.875, 0.2908], ["Ga", 0.0, 0.0, 0.2493], ["In", 0.25, 0.25, 0.2493], ["Ga", 0.0, 0.5, 0.2493], ["In", 0.25, 0.75, 0.2493], ["Ga", 0.5, 0.0, 0.2493], ["In", 0.75, 0.25, 0.2493], ["Ga", 0.5, 0.5, 0.2493], ["In", 0.75, 0.75, 0.2493], ["P", 0.1144, 0.375, 0.2077], ["P", 0.3856, 0.125, 0.2077], ["P", 0.1144, 0.875, 0.2077], ["P", 0.3856, 0.625, 0.2077], ["P", 0.6144, 0.375, 0.2077], ["P", 0.8856, 0.125, 0.2077], ["P", 0.6144, 0.875, 0.2077], ["P", 0.8856, 0.625, 0.2077], ["Ga", 0.0, 0.25, 0.1662], ["In", 0.25, 0.0, 0.1662], ["Ga", 0.0, 0.75, 0.1662], ["In", 0.25, 0.5, 0.1662], ["Ga", 0.5, 0.25, 0.1662], ["In", 0.75, 0.0, 0.1662], ["Ga", 0.5, 0.75, 0.1662], ["In", 0.75, 0.5, 0.1662], ["P", 0.1144, 0.125, 0.1246], ["P", 0.3856, 0.375, 0.1246], ["P", 0.1144, 0.625, 0.1246], ["P", 0.3856, 0.875, 0.1246], ["P", 0.6144, 0.125, 0.1246], ["P", 0.8856, 0.375, 0.1246], ["P", 0.6144, 0.625, 0.1246], ["P", 0.8856, 0.875, 0.1246], ["Ga", 0.0038, 0.9962, 0.0837], ["In", 0.2508, 0.2516, 0.0805], ["Ga", 0.0048, 0.4945, 0.083], ["In", 0.2556, 0.7454, 0.0842], ["Ga", 0.5038, 0.9983, 0.0845], ["In", 0.7545, 0.244, 0.0826], ["Ga", 0.5022, 0.4971, 0.0835], ["In", 0.7582, 0.7427, 0.0822], ["P", 0.1168, 0.3796, 0.0404], ["P", 0.3944, 0.1198, 0.0422], ["P", 0.1242, 0.8749, 0.0435], ["P", 0.3834, 0.6126, 0.0438], ["P", 0.6195, 0.3763, 0.0396], ["P", 0.8918, 0.1157, 0.0426], ["P", 0.627, 0.8797, 0.044], ["P", 0.8974, 0.623, 0.0383], ["Ga", 0.0045, 0.2439, 0.0009], ["In", 0.2697, 0.984, 0.0011], ["Ga", 0.0563, 0.7214, 0.0016], ["In", 0.2106, 0.5463, 0.9958], ["Ga", 0.5261, 0.227, 0.0018], ["In", 0.745, 0.0129, 0.9987], ["Ga", 0.4956, 0.7554, 0.0137], ["In", 0.8006, 0.4521, 0.0043], ["B", 0.8381, 0.2397, 0.6678], ["O", 0.4552, 0.257, 0.8736], ["O", 0.9845, 0.1624, 0.5974], ["O", 0.2338, 0.4034, 0.515], ["B", 0.4574, 0.1871, 0.8394], ["N", 0.1965, 0.2899, 0.6528], ["O", 0.0352, 0.8032, 0.4903], ["O", 0.9797, 0.4405, 0.4549], ["O", 0.6988, 0.4787, 0.758], ["O", 0.0653, 0.3697, 0.7198], ["O", 0.5267, 0.1914, 0.6542], ["O", 0.6506, 0.2447, 0.5436], ["Ga", 0.8317, 0.6672, 0.5158], ["O", 0.6041, 0.7912, 0.7466], ["O", 0.8712, 0.3315, 0.6922], ["O", 0.8542, 0.6823, 0.6165], ["O", 0.424, 0.585, 0.507], ["Ga", 0.6353, 0.8604, 0.5301], ["B", 0.2512, 0.333, 0.4827], ["O", 0.4496, 0.8433, 0.5234], ["N", 0.5593, 0.3924, 0.625], ["B", 0.2276, 0.4105, 0.8592], ["B", 0.2368, 0.8804, 0.74], ["B", 0.1351, 0.7421, 0.4798], ["O", 0.8934, 0.3323, 0.9759], ["O", 0.0699, 0.8237, 0.8884], ["O", 0.0281, 0.6585, 0.7642], ["Ga", 0.8951, 0.8283, 0.6562], ["B", 0.0682, 0.636, 0.6531], ["O", 0.2496, 0.0393, 0.9427], ["B", 0.328, 0.0051, 0.9116], ["O", 0.5595, 0.124, 0.8354], ["Ga", 0.3528, 0.173, 0.5496], ["B", 0.7246, 0.4773, 0.8471], ["B", 0.1842, 0.1181, 0.4711], ["N", 0.6271, 0.1369, 0.9719], ["B", 0.871, 0.1715, 0.6052], ["O", 0.4876, 0.162, 0.5871], ["O", 0.8216, 0.2587, 0.6275], ["Ga", 0.9104, 0.2325, 0.7926], ["O", 0.3041, 0.3982, 0.7098], ["O", 0.1119, 0.1454, 0.9768], ["Ga", 0.068, 0.4913, 0.7616], ["O", 0.36, 0.5513, 0.6361], ["B", 0.8284, 0.9563, 0.5921], ["Ga", 0.1301, 0.2165, 0.6111], ["B", 0.0563, 0.762, 0.9231], ["Ga", 0.7597, 0.8381, 0.7691], ["N", 0.9108, 0.4121, 0.7606], ["O", 0.9422, 0.9159, 0.7003], ["O", 0.4088, 0.3319, 0.5446], ["O", 0.671, 0.9099, 0.8121], ["N", 0.145, 0.6584, 0.4489], ["B", 0.6432, 0.0571, 0.4753], ["O", 0.6839, 0.0134, 0.5114], ["O", 0.9816, 0.6687, 0.8327], ["O", 0.9765, 0.2855, 0.8369], ["O", 0.0076, 0.7197, 0.6756], ["Ga", 0.1123, 0.9713, 0.8713], ["O", 0.6438, 0.3871, 0.8559], ["B", 0.3249, 0.5739, 0.597], ["O", 0.6494, 0.7638, 0.8594], ["Ga", 0.091, 0.2022, 0.8596], ["O", 0.9411, 0.6486, 0.5532], ["O", 0.3428, 0.4483, 0.8474], ["B", 0.336, 0.8437, 0.6789], ["Ga", 0.488, 0.4408, 0.8734], ["N", 0.2316, 0.5062, 0.7678], ["O", 0.4421, 0.031, 0.9154], ["O", 0.92, 0.8193, 0.7873], ["O", 0.2155, 0.1619, 0.5724], ["O", 0.2822, 0.9436, 0.8809], ["O", 0.7921, 0.0775, 0.588], ["O", 0.3275, 0.6811, 0.582], ["O", 0.656, 0.1737, 0.4653], ["O", 0.5537, 0.4172, 0.4655], ["O", 0.5917, 0.9762, 0.4526], ["O", 0.5758, 0.3407, 0.6954], ["O", 0.4392, 0.4977, 0.7527], ["Ga", 0.3656, 0.8017, 0.8656], ["Ga", 0.6592, 0.0682, 0.7867], ["O", 0.4095, 0.0414, 0.5228], ["O", 0.9366, 0.9436, 0.4477], ["B", 0.8712, 0.4439, 0.4705], ["O", 0.8024, 0.0549, 0.9424], ["O", 0.2787, 0.3746, 0.4478], ["O", 0.519, 0.0543, 0.7555], ["O", 0.3693, 0.1873, 0.8132], ["O", 0.46, 0.4528, 0.9255], ["Ga", 0.5757, 0.4709, 0.725], ["Ga", 0.1041, 0.6503, 0.8655], ["O", 0.6733, 0.1903, 0.9053], ["Ga", 0.325, 0.9253, 0.4889], ["O", 0.1478, 0.4975, 0.8476], ["O", 0.1241, 0.1409, 0.4361], ["B", 0.4697, 0.1315, 0.626], ["B", 0.9743, 0.7141, 0.7973], ["O", 0.0509, 0.6296, 0.6128], ["B", 0.5953, 0.8449, 0.8356], ["O", 0.6109, 0.6283, 0.4453], ["Ga", 0.3666, 0.0999, 0.769], ["O", 0.4774, 0.8591, 0.8334], ["Ga", 0.8787, 0.0523, 0.722], ["O", 0.6363, 0.4571, 0.5348], ["O", 0.3709, 0.887, 0.4382], ["B", 0.712, 0.1299, 0.9391], ["Ga", 0.5079, 0.1765, 0.9187], ["O", 0.2968, 0.4164, 0.969], ["O", 0.7261, 0.8154, 0.6589], ["O", 0.3742, 0.7582, 0.9163], ["O", 0.8145, 0.7285, 0.7303], ["Ga", 0.1925, 0.2655, 0.7071], ["O", 0.9172, 0.9303, 0.6156], ["O", 0.5763, 0.6663, 0.6038], ["O", 0.451, 0.8555, 0.6884], ["B", 0.9424, 0.3627, 0.7222], ["Ga", 0.3556, 0.7034, 0.5309], ["O", 0.024, 0.809, 0.9581], ["O", 0.7591, 0.8707, 0.5738], ["O", 0.3341, 0.9299, 0.7591], ["Ga", 0.5793, 0.5686, 0.4987], ["Ga", 0.0985, 0.0551, 0.7745], ["O", 0.3756, 0.8365, 0.9828], ["N", 0.9794, 0.1418, 0.7525], ["O", 0.2389, 0.7786, 0.5002], ["Ga", 0.6889, 0.2246, 0.8508], ["O", 0.5937, 0.5935, 0.6875], ["B", 0.3265, 0.4685, 0.7429], ["Ga", 0.6378, 0.0953, 0.5604], ["B", 0.4386, 0.946, 0.5518], ["O", 0.4004, 0.0396, 0.6369], ["O", 0.8056, 0.3386, 0.47], ["B", 0.3499, 0.9441, 0.6183], ["N", 0.0764, 0.1013, 0.9045], ["O", 0.2956, 0.8638, 0.642], ["O", 0.2889, 0.4745, 0.577], ["O", 0.7523, 0.989, 0.7484], ["O", 0.8148, 0.5389, 0.4852], ["O", 0.3477, 0.9296, 0.5791], ["O", 0.1257, 0.8981, 0.7537], ["Ga", 0.6586, 0.3303, 0.4962], ["B", 0.3135, 0.411, 0.5441], ["B", 0.6242, 0.6468, 0.8639], ["O", 0.8026, 0.4684, 0.8176], ["Ga", 0.5382, 0.5505, 0.6375], ["O", 0.2337, 0.1488, 0.7421], ["Ga", 0.5623, 0.3594, 0.5721], ["O", 0.2429, 0.2097, 0.4901], ["Ga", 0.9849, 0.7844, 0.7296], ["B", 0.393, 0.3867, 0.949], ["O", 0.8352, 0.7847, 0.4752], ["Ga", 0.2805, 0.5661, 0.8147], ["B", 0.4293, 0.7717, 0.95], ["O", 0.2055, 0.3092, 0.876], ["Ga", 0.7074, 0.7471, 0.609], ["O", 0.0814, 0.6441, 0.9188], ["Ga", 0.6763, 0.7268, 0.7016], ["Ga", 0.2454, 0.4481, 0.6588], ["O", 0.1893, 0.008, 0.484], ["O", 0.6712, 0.7052, 0.5235], ["O", 0.2548, 0.7047, 0.8418], ["O", 0.434, 0.2688, 0.9574], ["Ga", 0.4913, 0.9019, 0.7374], ["N", 0.757, 0.1892, 0.8045], ["O", 0.2516, 0.8152, 0.707], ["O", 0.8235, 0.1292, 0.6795], ["O", 0.5154, 0.6001, 0.8594], ["B", 0.5556, 0.3109, 0.6577], ["B", 0.7977, 0.4539, 0.7771], ["O", 0.1415, 0.5637, 0.6721], ["B", 0.9406, 0.8466, 0.47], ["O", 0.5315, 0.7198, 0.9625], ["B", 0.1354, 0.1034, 0.9397], ["B", 0.9479, 0.654, 0.5926], ["N", 0.1255, 0.0641, 0.827], ["O", 0.7211, 0.5747, 0.8705], ["O", 0.5561, 0.9532, 0.5691]]}, "structure_after_r2scan": {"lattice_angstrom": [[11.355, 0.0, 0.0], [0.0, 11.355, 0.0], [0.0, 0.0, 34.161]], "sites_fractional": [["Ga", 0.0222, 0.0067, 0.4114], ["In", 0.2329, 0.256, 0.4025], ["Ga", 0.0257, 0.5426, 0.4195], ["In", 0.2613, 0.7338, 0.4137], ["Ga", 0.4751, 0.9652, 0.4112], ["In", 0.7554, 0.24, 0.4214], ["Ga", 0.5325, 0.4936, 0.4176], ["In", 0.7215, 0.7366, 0.4229], ["P", 0.1006, 0.3943, 0.3701], ["P", 0.3908, 0.1274, 0.3753], ["P", 0.1269, 0.8711, 0.3727], ["P", 0.3985, 0.6099, 0.3752], ["P", 0.6305, 0.3655, 0.3744], ["P", 0.8887, 0.1271, 0.3754], ["P", 0.6103, 0.8621, 0.3725], ["P", 0.8828, 0.6417, 0.3784], ["Ga", 0.9975, 0.2548, 0.3318], ["In", 0.2541, 0.003, 0.3319], ["Ga", 0.9993, 0.7545, 0.3332], ["In", 0.253, 0.5022, 0.3316], ["Ga", 0.5047, 0.2518, 0.3323], ["In", 0.7489, 0.9986, 0.334], ["Ga", 0.4976, 0.7421, 0.3314], ["In", 0.7588, 0.5064, 0.3343], ["P", 0.1144, 0.125, 0.2908], ["P", 0.3856, 0.375, 0.2908], ["P", 0.1144, 0.625, 0.2908], ["P", 0.3856, 0.875, 0.2908], ["P", 0.6144, 0.125, 0.2908], ["P", 0.8856, 0.375, 0.2908], ["P", 0.6144, 0.625, 0.2908], ["P", 0.8856, 0.875, 0.2908], ["Ga", 0.0, 0.0, 0.2493], ["In", 0.25, 0.25, 0.2493], ["Ga", 0.0, 0.5, 0.2493], ["In", 0.25, 0.75, 0.2493], ["Ga", 0.5, 0.0, 0.2493], ["In", 0.75, 0.25, 0.2493], ["Ga", 0.5, 0.5, 0.2493], ["In", 0.75, 0.75, 0.2493], ["P", 0.1144, 0.375, 0.2077], ["P", 0.3856, 0.125, 0.2077], ["P", 0.1144, 0.875, 0.2077], ["P", 0.3856, 0.625, 0.2077], ["P", 0.6144, 0.375, 0.2077], ["P", 0.8856, 0.125, 0.2077], ["P", 0.6144, 0.875, 0.2077], ["P", 0.8856, 0.625, 0.2077], ["Ga", 0.0, 0.25, 0.1662], ["In", 0.25, 0.0, 0.1662], ["Ga", 0.0, 0.75, 0.1662], ["In", 0.25, 0.5, 0.1662], ["Ga", 0.5, 0.25, 0.1662], ["In", 0.75, 0.0, 0.1662], ["Ga", 0.5, 0.75, 0.1662], ["In", 0.75, 0.5, 0.1662], ["P", 0.1144, 0.125, 0.1246], ["P", 0.3856, 0.375, 0.1246], ["P", 0.1144, 0.625, 0.1246], ["P", 0.3856, 0.875, 0.1246], ["P", 0.6144, 0.125, 0.1246], ["P", 0.8856, 0.375, 0.1246], ["P", 0.6144, 0.625, 0.1246], ["P", 0.8856, 0.875, 0.1246], ["Ga", 0.9969, 0.0011, 0.0836], ["In", 0.2471, 0.2547, 0.0813], ["Ga", 0.0001, 0.4988, 0.0838], ["In", 0.2531, 0.7483, 0.0837], ["Ga", 0.501, 0.9994, 0.0835], ["In", 0.7486, 0.2488, 0.0825], ["Ga", 0.4976, 0.5004, 0.083], ["In", 0.7507, 0.7501, 0.0822], ["P", 0.1094, 0.381, 0.0409], ["P", 0.3855, 0.1213, 0.0421], ["P", 0.1177, 0.8796, 0.044], ["P", 0.3782, 0.6149, 0.0416], ["P", 0.611, 0.3778, 0.0389], ["P", 0.8797, 0.1172, 0.0415], ["P", 0.6209, 0.8816, 0.0404], ["P", 0.8888, 0.6249, 0.0401], ["Ga", 0.989, 0.252, 0.0021], ["In", 0.257, 0.991, 0.0003], ["Ga", 0.0382, 0.7295, 0.0042], ["In", 0.1963, 0.5504, 0.9964], ["Ga", 0.5104, 0.2324, 0.0011], ["In", 0.7319, 0.0229, 0.9945], ["Ga", 0.4871, 0.7591, 0.0094], ["In", 0.7903, 0.4584, 0.0045], ["B", 0.7878, 0.2337, 0.6672], ["O", 0.402, 0.2552, 0.8758], ["O", 0.9404, 0.1533, 0.5981], ["O", 0.1932, 0.3958, 0.5136], ["B", 0.399, 0.1851, 0.842], ["N", 0.1465, 0.2835, 0.6536], ["O", 0.0097, 0.7832, 0.4873], ["O", 0.9452, 0.4294, 0.4465], ["O", 0.6471, 0.4783, 0.7529], ["O", 0.0124, 0.3537, 0.7219], ["O", 0.4661, 0.1928, 0.6541], ["O", 0.6063, 0.2414, 0.5443], ["Ga", 0.8007, 0.6696, 0.5169], ["O", 0.5435, 0.7877, 0.7484], ["O", 0.8204, 0.3253, 0.6913], ["O", 0.8036, 0.6749, 0.6183], ["O", 0.3939, 0.582, 0.5052], ["Ga", 0.5979, 0.8568, 0.5319], ["B", 0.2243, 0.326, 0.4824], ["O", 0.4167, 0.8368, 0.5243], ["N", 0.506, 0.3923, 0.6236], ["B", 0.1708, 0.4088, 0.861], ["B", 0.1765, 0.8769, 0.7411], ["B", 0.1128, 0.7292, 0.4762], ["O", 0.8805, 0.3375, 0.9756], ["O", 0.0227, 0.8224, 0.8902], ["O", 0.9656, 0.6517, 0.7673], ["Ga", 0.8393, 0.8209, 0.6589], ["B", 0.0128, 0.6283, 0.6579], ["O", 0.217, 0.0365, 0.9412], ["B", 0.2898, 0.0031, 0.9087], ["O", 0.505, 0.1328, 0.8332], ["Ga", 0.3105, 0.1679, 0.5483], ["B", 0.6643, 0.4828, 0.8431], ["B", 0.1639, 0.1115, 0.4693], ["N", 0.596, 0.1355, 0.9676], ["B", 0.8266, 0.1626, 0.6057], ["O", 0.4403, 0.1554, 0.5869], ["O", 0.7756, 0.2521, 0.6268], ["Ga", 0.8535, 0.2396, 0.7919], ["O", 0.2484, 0.3922, 0.7121], ["O", 0.0916, 0.1507, 0.977], ["Ga", 0.0112, 0.4867, 0.7622], ["O", 0.3007, 0.5461, 0.6364], ["B", 0.781, 0.9485, 0.5944], ["Ga", 0.0861, 0.2104, 0.611], ["B", 0.0175, 0.7633, 0.926], ["Ga", 0.6986, 0.8359, 0.7706], ["N", 0.8553, 0.4057, 0.7597], ["O", 0.8844, 0.9099, 0.7027], ["O", 0.3679, 0.329, 0.5436], ["O", 0.6147, 0.914, 0.8131], ["N", 0.1273, 0.6478, 0.4452], ["B", 0.6208, 0.0543, 0.4768], ["O", 0.6456, 0.0112, 0.5142], ["O", 0.9239, 0.6692, 0.8364], ["O", 0.9135, 0.2824, 0.8384], ["O", 0.9492, 0.7111, 0.6794], ["Ga", 0.0679, 0.9682, 0.8738], ["O", 0.584, 0.3924, 0.8511], ["B", 0.2705, 0.5641, 0.5967], ["O", 0.5862, 0.7715, 0.8616], ["Ga", 0.0296, 0.2035, 0.8624], ["O", 0.9021, 0.6498, 0.5564], ["O", 0.2864, 0.4459, 0.8489], ["B", 0.2787, 0.8446, 0.6796], ["Ga", 0.4341, 0.4441, 0.8728], ["N", 0.173, 0.5027, 0.7692], ["O", 0.404, 0.0303, 0.9106], ["O", 0.8578, 0.8133, 0.789], ["O", 0.1703, 0.1686, 0.5703], ["O", 0.2372, 0.944, 0.8784], ["O", 0.7472, 0.0702, 0.5889], ["O", 0.2773, 0.6695, 0.5802], ["O", 0.6398, 0.1701, 0.4665], ["O", 0.5315, 0.4133, 0.4644], ["O", 0.5779, 0.9731, 0.4521], ["O", 0.5089, 0.3465, 0.6942], ["O", 0.3804, 0.4968, 0.7547], ["Ga", 0.3172, 0.7941, 0.8654], ["Ga", 0.6001, 0.0686, 0.7865], ["O", 0.3717, 0.0344, 0.5234], ["O", 0.9212, 0.9306, 0.4443], ["B", 0.8488, 0.4444, 0.4691], ["O", 0.7749, 0.0669, 0.9366], ["O", 0.2587, 0.3673, 0.4483], ["O", 0.4576, 0.0519, 0.7567], ["O", 0.3037, 0.1732, 0.8185], ["O", 0.4406, 0.4492, 0.9252], ["Ga", 0.513, 0.4724, 0.7252], ["Ga", 0.0495, 0.649, 0.8679], ["O", 0.6313, 0.1936, 0.9014], ["Ga", 0.2998, 0.9175, 0.4877], ["O", 0.0915, 0.4959, 0.8492], ["O", 0.1111, 0.1372, 0.4335], ["B", 0.4148, 0.1294, 0.6257], ["B", 0.9136, 0.7095, 0.8005], ["O", 0.0014, 0.6227, 0.6173], ["B", 0.5363, 0.8497, 0.8359], ["O", 0.5942, 0.6237, 0.4448], ["Ga", 0.307, 0.0914, 0.7733], ["O", 0.419, 0.8587, 0.8304], ["Ga", 0.8183, 0.0466, 0.7226], ["O", 0.6049, 0.4552, 0.5346], ["O", 0.3548, 0.8845, 0.4375], ["B", 0.679, 0.1352, 0.9345], ["Ga", 0.4687, 0.1754, 0.9201], ["O", 0.2601, 0.4249, 0.961], ["O", 0.6701, 0.8083, 0.6595], ["O", 0.332, 0.7669, 0.9172], ["O", 0.7524, 0.7257, 0.7314], ["Ga", 0.1419, 0.2577, 0.7081], ["O", 0.8671, 0.9234, 0.6188], ["O", 0.5256, 0.6592, 0.6022], ["O", 0.3923, 0.8578, 0.6902], ["B", 0.8899, 0.3545, 0.7219], ["Ga", 0.3238, 0.6956, 0.531], ["O", 0.9975, 0.8153, 0.9611], ["O", 0.7153, 0.8619, 0.5753], ["O", 0.2735, 0.9234, 0.761], ["Ga", 0.5493, 0.5662, 0.4979], ["Ga", 0.0448, 0.0507, 0.775], ["O", 0.3617, 0.8453, 0.9822], ["N", 0.9192, 0.1329, 0.755], ["O", 0.2151, 0.7702, 0.4965], ["Ga", 0.6347, 0.2311, 0.848], ["O", 0.5274, 0.5962, 0.6878], ["B", 0.2683, 0.4642, 0.7451], ["Ga", 0.5925, 0.093, 0.5625], ["B", 0.3993, 0.9398, 0.5531], ["O", 0.3407, 0.0399, 0.6359], ["O", 0.7805, 0.3414, 0.4732], ["B", 0.2992, 0.9391, 0.618], ["N", 0.04, 0.0998, 0.9065], ["O", 0.2439, 0.8593, 0.6416], ["O", 0.2388, 0.4629, 0.577], ["O", 0.6902, 0.9855, 0.748], ["O", 0.8078, 0.5461, 0.4838], ["O", 0.3054, 0.9198, 0.5788], ["O", 0.0662, 0.8937, 0.7555], ["Ga", 0.631, 0.3262, 0.4974], ["B", 0.2683, 0.4022, 0.5442], ["B", 0.5619, 0.6533, 0.863], ["O", 0.7441, 0.472, 0.8141], ["Ga", 0.4805, 0.549, 0.6375], ["O", 0.1758, 0.1412, 0.7448], ["Ga", 0.5205, 0.3615, 0.5709], ["O", 0.2203, 0.2013, 0.4901], ["Ga", 0.921, 0.7772, 0.7327], ["B", 0.365, 0.3892, 0.9481], ["O", 0.8075, 0.79, 0.477], ["Ga", 0.2221, 0.5633, 0.8161], ["B", 0.4015, 0.7792, 0.9482], ["O", 0.1479, 0.3063, 0.8767], ["Ga", 0.6569, 0.738, 0.61], ["O", 0.0364, 0.6445, 0.9215], ["Ga", 0.6143, 0.7257, 0.7029], ["Ga", 0.1899, 0.4432, 0.6614], ["O", 0.1635, 0.9997, 0.4808], ["O", 0.6383, 0.703, 0.5222], ["O", 0.1995, 0.7024, 0.843], ["O", 0.4025, 0.2729, 0.9598], ["Ga", 0.4303, 0.8976, 0.7401], ["N", 0.6986, 0.1954, 0.8004], ["O", 0.1901, 0.8187, 0.7065], ["O", 0.77, 0.1235, 0.6792], ["O", 0.4527, 0.6068, 0.8583], ["B", 0.4954, 0.3124, 0.6566], ["B", 0.7414, 0.4534, 0.7742], ["O", 0.0839, 0.5545, 0.6774], ["B", 0.9186, 0.8382, 0.4688], ["O", 0.5056, 0.7246, 0.9568], ["B", 0.1064, 0.1038, 0.9409], ["B", 0.9011, 0.6496, 0.5959], ["N", 0.0545, 0.0622, 0.8287], ["O", 0.6605, 0.5821, 0.8651], ["O", 0.5147, 0.949, 0.5709]]}, "definitions": "The barrier for holes is the channel's valence edge less the insulator's, and that for electrons is the insulator's conduction edge less the channel's. By our own rule, the glass's valence edge passes over one filled level for every 20 anions, which in oxides usually puts it 0.2 to 0.7 eV under the highest, and with nitrogen can put it further. Its conduction edge passes over up to as many empty levels that are spread over fewer than ten atoms.", "run_times": ["r²SCAN and HSE06 on the channel's crystal in our DFT code (8 atoms): 85 s on 16 vCPUs (Intel Xeon).", "melt, quench and vibrations of the glass with PET-MAD, 6 runs (131 atoms): 3,171 to 3,318 s each on 4 vCPUs (AMD EPYC).", "r²SCAN relaxation of the glass in our DFT code, 6 runs (131 atoms): 313 to 1,326 s each on 16 vCPUs (Intel Xeon).", "levels of the glass in our DFT code, once with HSE06 and twice with dielectric-dependent PBE0, 6 runs (131 atoms): 345 to 1,066 s each on 16 vCPUs (AMD EPYC, Intel Xeon).", "melt and quench of the insulator on the channel with PET-MAD, 10 runs (265 atoms): 756 to 1,950 s each on 16 vCPUs (AMD EPYC, Intel Xeon).", "r²SCAN relaxation of the stack in our DFT code, 10 runs (265 atoms): 202 to 1,606 s each on 16 vCPUs (AMD EPYC, Intel Xeon)."]}